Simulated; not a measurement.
{"formula": "CsAg2VO4", "space_group": "I-42m", "property": "relaxed structure and formation energy", "method": {"name": "r²SCAN", "program": "dft", "known_error": "On oxides and halides in our tests, it missed measured formation enthalpies by 0.07 eV per atom and volumes by 1% on average. Its competing phases and elements may have used any of our builds. Put on one zero, their energies agreed within 0.13 meV per atom in nine of ten, but about one magnetic run in fifty ended in another state."}, "notes": ["A learned potential took the relaxation's first steps, and DFT finished it. No distortion of lower symmetry was looked for, except any that an order of spins or orbitals brings, so the crystal may be unstable against one.", "The hull is built from a list of measured and predicted phases of these elements, in the same method. Most of those were relaxed by a learned potential and then loosely by DFT, which in a few left the potential's cell as it was.", "In our tests the cohesive energies of 22 transition metals missed by 0.4 eV per atom on average, and a compound carries its elements' errors in proportion.", "The formation energy is relative to bcc Cs, fcc Ag, bcc V and O₂ molecules.", "Our list of phases has no other structure of this formula, so none was compared.", "r²SCAN puts Cu's and Ag's filled d levels too high, so such a compound's gap is typically 0.8 to 1.5 eV too narrow, and can close."], "structure": {"cell": {"a": 5.886, "c": 7.709}, "sites": [["Cs", "2a", 0, 0, 0], ["Ag", "4d", 0, 0.5, 0.25], ["V", "2b", 0, 0, 0.5], ["O", "8i", 0.1671, 0.1671, 0.3677]], "relaxed_in": "r²SCAN", "before_relaxation": {"source": "a calculated one from the Alexandria database", "space_group": "I-42m", "cell": {"a": 5.97, "c": 7.899}, "sites": [["Cs", "2a", 0, 0, 0], ["Ag", "4d", 0, 0.5, 0.25], ["V", "2b", 0, 0, 0.5], ["O", "8i", 0.1681, 0.1681, 0.3681]]}}, "values": {"formation_energy_eV_per_atom": -1.618, "energy_above_hull_meV_per_atom": 36, "cohesive_energy_eV_per_atom": 4.42, "band_gap_eV": 1.97, "gap_is_direct": false, "least_direct_gap_eV": 2.0, "density_g_per_cm3": 5.76, "volume_Å3_per_atom": 16.69, "magnetic_order": "none", "dimensions_of_bonding": 3, "is_polar": false, "nearest_neighbours_Å": {"V–O": 1.73, "Ag–O": 2.37, "Cs–O": 2.95}, "neighbours": {"Cs": "8 O (4 at 2.95 and 4 at 3.16 Å) [distorted CsO₈ triangular dodecahedron]", "Ag": "4 O at 2.37 Å [AgO₄, with angles of 98 and 135°]", "V": "4 O at 1.73 Å [VO₄ tetrahedron]", "O": "1 V at 1.73 Å, 2 Ag at 2.37 Å and 2 Cs at 2.95 and 3.16 Å"}, "shortest_distances_of_other_pairs_Å": {"Cs–Ag": 3.52, "Ag–V": 3.52, "Cs–V": 3.85, "Ag–Ag": 3.85}, "lowest_mixture_of_other_formulas": [{"formula": "Cs5V3O10", "space_group": "P4_12_12", "share_of_atoms": 0.45, "formation_energy_eV_per_atom": -2.503, "structure_is_by_analogy": true}, {"formula": "Ag3VO4", "space_group": "C2/c", "share_of_atoms": 0.4, "formation_energy_eV_per_atom": -1.264, "structure_is_from": "the Materials Project"}, {"formula": "Ag2O", "space_group": "Pn-3m", "share_of_atoms": 0.15, "formation_energy_eV_per_atom": -0.148, "structure_is_from": "the Materials Project"}], "energy_above_that_mixture_meV_per_atom": 36}, "notes_on_the_results": {"notes": ["Through its 4 O, Ag shares corners with 4 Ag (Ag–O–Ag 123°) and 4 V. Through its 4 O, V shares corners with 8 Ag. That count leaves out Cs.", "No moments survive from a start with parallel spins.", "The band gap is indirect, from the zone-boundary point k = (0, 0, 1) to Γ. The least direct gap lies at the zone-boundary point k = (0, 0, 1). Here k is in the reciprocal axes of the conventional cell."]}, "run_times": {"relaxation_and_ground_state": ["The learned potential PET-OMat, first guess at the structure, which DFT may not use (8 atoms): 10 s on 4 vCPUs (AMD EPYC).", "r²SCAN single point, 2 runs (8 atoms): 12 s (7×7×7 k-mesh) and 14 s (75 k-points, spin-polarised) on 4 vCPUs (Intel Xeon).", "r²SCAN relaxation (8 atoms, 75 k-points, 6 steps): 13 s on 4 vCPUs (Intel Xeon).", "r²SCAN single point with band energies, 2 runs (8 atoms, 75 k-points): 6 s (bands at 6 k-points) and 12 s (bands at 57 k-points) on 4 vCPUs (Intel Xeon).", "Together these used 4.5 vCPU-minutes."]}}